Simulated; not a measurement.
{"formula": "SrZr4(AsO4)6", "space_group": "R-3", "property": "surface energy and band edges", "of": {"face": "(0 0 0 1)", "termination": "Zr, with 3 O at 0.13 Å and 3 O at 1.46 Å beneath it as cut"}, "method": {"name": "r²SCAN on a slab, with HSE06 for the band edges that are marked so", "program": "dft", "known_error": "In our tests on ten faces, ionisation energies were on average 0.4 eV off in HSE06 and 0.8 in r²SCAN, and up to 1.1 and 1.7 too low (MgO), and seven faces' affinities 0.3 and 0.4 eV off on average, and up to 0.9 and 1.2; the surface energy is untested."}, "notes": ["The band edges are the crystal's own, and leave out the face's states in the gap.", "The cut breaks 8.6 Zr–O (2.02 Å) bonds per nm², for the two new faces together.", "The slab is bare and stoichiometric. A learned potential (PET-OMat) chose its cut and starting positions, from which r²SCAN relaxed it, with its middle held. A reconstruction may have been missed.", "The remaining notes are on the crystal's structure and ground state.", "The gap in r²SCAN is typically 20 to 30% too narrow, by our tests."], "caution": "Some of these results are doubtful; see the notes after them.", "values": {"surface_energy_J_per_m2": 0.95, "ionisation_energy_eV": 7.98, "electron_affinity_eV": 2.82, "ionisation_energy_hse06_eV": 8.81, "electron_affinity_hse06_eV": 2.4, "gap_at_face_eV": 4.81, "empty_surface_states_below_conduction_bottom_eV": 0.35, "tensile_surface_stress_averaged_over_directions_N_per_m": 1.5, "outer_atoms_move_out_from_slab_middle_A": {"Zr": -0.6}}, "structure": {"cell": {"a": 8.992, "c": 24.056}, "sites": [["Sr", "3a", 0, 0, 0], ["Zr", "6c", 0, 0, 0.1469], ["Zr", "6c", 0, 0, 0.3561], ["As", "18f", 0.0073, 0.287, 0.7477], ["O", "18f", 0.0131, 0.1811, 0.0862], ["O", "18f", 0.0019, 0.8111, 0.192], ["O", "18f", 0.0727, 0.2191, 0.4016], ["O", "18f", 0.0805, 0.216, 0.696]], "relaxed_in": "r²SCAN", "starting_structure": "a calculated one from the Materials Project", "slab": {"atoms": 105, "thickness_A": 24.1, "surface_cell": {"a": 8.99, "b": 8.99, "gamma": 120.0}}}, "ground_state": {"method": "r²SCAN", "program": "dft", "energy_above_hull_meV_per_atom": 0, "magnetic_order": "none"}, "notes_on_the_results": {"notes": ["Relaxing moves O atoms by up to 1.7 Å, so the values are of a face that has rearranged, and may no longer end as it was cut.", "The surface energy isn't converged with thickness: a thinner slab gives 1.05 J/m².", "The surface stress isn't converged with thickness: a thinner slab gives 1.9 N/m."]}, "run_times": {"this_property": ["The learned potential PET-OMat, first guess at the structure, which DFT may not use (35 atoms): 14 s on 4 vCPUs (AMD EPYC).", "The learned potential PET-OMat, screening and relaxations of candidate slabs, 4 runs: from 2.2 min (at most 128 atoms, 1 face) to 19 min (at most 128 atoms, 9 faces) on 16 vCPUs (AMD EPYC), summing to 43 min.", "r²SCAN relaxation in a fixed cell, 6 runs (4 k-points, cell with vacuum): from 23 s (70 atoms, 7 steps) to 2.8 min (105 atoms, 16 steps) on 16 vCPUs (AMD EPYC), summing to 8.9 min.", "r²SCAN single point, 16 runs: from 12 s (35 atoms, 36 k-points) to 8.8 min (105 atoms, 42 k-points, cell with vacuum) on 16 vCPUs, summing to 29 min.", "r²SCAN single point (35 atoms, 3×3×3 k-mesh): 15 s on 4 vCPUs (AMD EPYC).", "r²SCAN single point with band energies, 3 runs (cell with vacuum): from 63 s (105 atoms, 9 k-points, bands at 8 k-points) to 5.4 min (175 atoms, 6 k-points, bands at 17 k-points) on 16 vCPUs (AMD EPYC), summing to 11 min.", "r²SCAN single point with band energies (35 atoms, 16 k-points, bands at 1 k-point): 16 s on 4 vCPUs (AMD EPYC).", "HSE06 single point with band energies (35 atoms, 16 k-points, bands at 2 k-points): 48 s on 16 vCPUs (AMD EPYC).", "HSE06 single point, 3 runs (cell with vacuum): from 57 s to 2.4 min (both of those: 70 atoms, 4 k-points) on 16 vCPUs (AMD EPYC), summing to 5.5 min.", "Together these used 26 vCPU-hours.", "These runs were for 5 cuts of its faces together."]}}